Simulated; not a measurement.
{"formula": "HfTi2N4", "space_group": "Cmcm", "property": "Seebeck coefficient against doping and temperature", "of": {"carriers": "electrons"}, "method": {"name": "Boltzmann equation at a constant relaxation time, on HSE06's bands with spin–orbit coupling, as our own script fitted them to its levels and r²SCAN's", "program": "The DFT code and BoltzTraP2 26.3.1", "known_error": "In our tests on five undoped semimetals at 300 K, it had the wrong sign in two, and missed the measured coefficients by 8 to 79 μV/K, while it gave another, Fe₂VAl, a false gap of about 1 eV. In later tests with the DFT code on ScAs and WSi₂, whose bands overlap by over 1 eV, it had the right signs, and missed their small coefficients by up to 7 μV/K. Our only test on a doped crystal whose bands overlap by over 0.1 eV in r²SCAN was Cu₃SbSe₄, which is really a semiconductor, and there it missed measured coefficients by up to 370 μV/K. Our checks add no k-points between the lines that a note describes, so a value can occasionally be off by several times what they show, above all where many bands cross near an edge, as in a supercell."}, "notes": ["Each mass is that of one parabolic band with as many electrons and the same conductivity or Seebeck coefficient. Those are of the electrons alone, and count the undoped crystal's own among them.", "The values without an axis are for grains of all orientations side by side.", "While one sign of carrier conducts, the coefficient depends on how the relaxation time changes with energy, and not on its length. The second set of values has scattering in proportion to the density of states, which in doped crystals missed measurements by more, nearly always falling short, and sometimes had the wrong sign. Among undoped semimetals it had the measured sign in CoSi, NbP, NbAs, TaAs and ScAs, but on r²SCAN's bands not in Fe₂VAl.", "Doping only moves the Fermi level in the static crystal's bands, which is crude at 10²¹ per cm³. Phonon drag and polarons are left out, and whether the crystal can be so doped or so heated isn't calculated."], "caution": "Some of these results are doubtful; see the notes after them.", "values": {"net_doping_per_cm3": [1e+18, 1e+19, 1e+20, 1e+21], "seebeck_coefficient_microvolt_per_K": {"300 K": [-10, -13, -34, -17], "600 K": [-12, -16, -45, -34], "900 K": [-12, -15, -43, -52]}, "seebeck_coefficient_with_scattering_by_density_of_states_microvolt_per_K": {"300 K": [-40, -43, -58, -3], "600 K": [-54, -56, -65, -9], "900 K": [-57, -58, -64, -16]}, "seebeck_coefficient_by_axis_microvolt_per_K": {"a": {"300 K": [-65, -64, -58, -19], "600 K": [-88, -89, -90, -39], "900 K": [-93, -94, -102, -59]}, "b": {"300 K": [-14, -17, -43, -19], "600 K": [-20, -24, -58, -37], "900 K": [-19, -22, -56, -53]}, "c": {"300 K": [27, 24, -3, -9], "600 K": [44, 41, 8, -22], "900 K": [53, 51, 23, -34]}}, "conductivity_over_relaxation_time_1e18_per_ohm_m_s": {"300 K": [7.3, 7.3, 8.5, 43], "600 K": [9.4, 9.4, 11, 43], "900 K": [12, 12, 13, 43]}, "conductivity_over_relaxation_time_by_axis_1e18_per_ohm_m_s": {"a": {"300 K": [7.2, 7.4, 11, 68], "600 K": [9.5, 9.8, 13, 68], "900 K": [13, 13, 16, 68]}, "b": {"300 K": [3.7, 3.8, 4.6, 32], "600 K": [5.2, 5.2, 6.0, 32], "900 K": [7.1, 7.2, 7.9, 31]}, "c": {"300 K": [11, 11, 10, 30], "600 K": [13, 13, 13, 30], "900 K": [17, 17, 16, 29]}}, "undoped_seebeck_coefficient_microvolt_per_K": {"300 K": -10, "600 K": -12, "900 K": -12}, "undoped_seebeck_coefficient_with_scattering_by_density_of_states_microvolt_per_K": {"300 K": -40, "600 K": -54, "900 K": -57}, "undoped_seebeck_coefficient_by_axis_microvolt_per_K": {"a": {"300 K": -65, "600 K": -88, "900 K": -93}, "b": {"300 K": -13, "600 K": -19, "900 K": -18}, "c": {"300 K": 27, "600 K": 44, "900 K": 53}}, "undoped_conductivity_over_relaxation_time_1e18_per_ohm_m_s": {"300 K": 7.3, "600 K": 9.4, "900 K": 12}, "undoped_conductivity_over_relaxation_time_by_axis_1e18_per_ohm_m_s": {"a": {"300 K": 7.1, "600 K": 9.5, "900 K": 13}, "b": {"300 K": 3.7, "600 K": 5.2, "900 K": 7.1}, "c": {"300 K": 11, "600 K": 14, "900 K": 17}}, "undoped_carriers_of_each_sign_per_cm3": {"300 K": 7e+19, "600 K": 9.7e+19, "900 K": 1.3e+20}, "fermi_level_above_the_conduction_band_bottom_eV": {"300 K": [0.08, 0.08, 0.13, 0.55], "600 K": [0.09, 0.09, 0.13, 0.54], "900 K": [0.1, 0.1, 0.14, 0.53]}, "conductivity_mass_in_electron_masses": {"300 K": [0.46, 0.46, 0.48, 0.65], "600 K": [0.49, 0.49, 0.5, 0.65], "900 K": [0.51, 0.51, 0.52, 0.66]}, "seebeck_mass_in_electron_masses": {"300 K": [0.61, 0.61, 0.57, 0.55], "600 K": [0.58, 0.58, 0.56, 0.57], "900 K": [0.56, 0.56, 0.56, 0.59]}, "highest_power_factor_over_relaxation_time_1e10_W_per_m_K2_s": {"300 K": 2.1, "600 K": 6.4, "900 K": 12}, "doping_at_that_power_factor_per_cm3": {"300 K": 3e+20, "600 K": 4e+20, "900 K": 6e+20}, "seebeck_coefficient_at_that_power_factor_microvolt_per_K": {"300 K": -38, "600 K": -57, "900 K": -64}, "overlap_of_these_bands_eV": 0.16}, "structure": {"cell": {"a": 2.963, "b": 9.745, "c": 9.97}, "sites": [["Hf", "4c", 0, 0.1157, 0.25], ["Ti", "8f", 0, 0.3684, 0.0707], ["N", "4a", 0, 0, 0], ["N", "4c", 0, 0.4595, 0.25], ["N", "8f", 0, 0.2688, 0.6186]], "relaxed_in": "r²SCAN", "starting_structure": "a calculated one from the Alexandria database"}, "ground_state": {"method": "r²SCAN", "program": "dft", "energy_above_hull_meV_per_atom": 27, "magnetic_order": "none"}, "notes_on_the_results": {"notes": ["The bands are r²SCAN's, corrected by a fit to HSE06's own levels at 53 k-points. Near the edges the fit misses a point that is left out of it by about 17 meV, on average.", "The bands have an overlap of 0.16 eV, against an overlap of 0.43 eV in r²SCAN with spin–orbit coupling. A narrow gap or an overlap can change much with the method, and these results with it. HSE06 was made self-consistent on a thin k-mesh, which can widen a narrow gap by about 0.05 eV.", "Within 0.3 eV of their bottom, the conduction bands have minima at a point near k = (0, 0.8, 0) (2 valleys). Here k is in the reciprocal axes of the conventional cell. Valleys with a barrier of under 15 meV between them count as one. Where two bands cross, the interpolation can make the crossing look like a valley.", "The sums count the calculated bands' states within 1.2 eV of the band edges, with BoltzTraP2's limit on the Fermi function's argument (fd._FD_XMAX) set to 60. For the second set, our script finds the mean squared velocity at each energy in bins of 0.005 meV, on up to eight randomly shifted k-meshes.", "BoltzTraP2 interpolated the bands from 944 k-points that symmetry leaves distinct, and misses further points near the edges by about 1 meV. The crystal's lattice planes lie up to 10.0 Å apart, so each k-point near a band edge was put on a line of 12 across the zone, at right angles to those planes. As a check, the sums were repeated with lines of half as many, and with a Fourier series that is smoother from one line to the next, and on a coarser mesh of the interpolated bands, each time with other random shifts. That changes the given tables of Seebeck coefficients and conductivities by 5% or less, with a coefficient's size taken as at least 86 μV/K and at most 500.", "If the real crystal has a gap, even HSE06 may leave it too narrow or closed, since the structure was relaxed without one, which can move the bonds that set it.", "The undoped crystal's own electrons and holes change the coefficient by 10 μV/K or more up to 10²⁰ per cm³ at 300 K, up to 10²⁰ at 600 K and up to 10²⁰ at 900 K, and the second set's often at heavier doping and lower temperature too. Those values hang on the overlap, and on giving electrons and holes the same relaxation time.", "The undoped values hang on the overlap, and the coefficient above all on the assumption that electrons and holes have the same relaxation time.", "The highest power factor is sought among the dopings of 10¹⁷ to 10²¹ per cm³ that give the coefficient the carriers' own sign, and leave the Fermi level within 0.5 eV of the overlap. At 300, 600 and 900 K its coefficient is under 100 μV/K in size, so the carriers' own conduction of heat would leave a poor thermoelectric.", "The remaining notes are on the crystal's structure and ground state.", "The ground state's bands, in r²SCAN, touch or overlap only slightly, and that functional can close a real gap."]}, "run_times": {"this_property": ["r²SCAN+SOC single point with band energies, 11 runs (14 atoms, 450 k-points): from 28 s (bands at 8 k-points) to 62 s (bands at 73 k-points) on 16 vCPUs, summing to 6.9 min.", "Gaussian-process model of a hybrid's correction to the bands, 4 runs: 1 to 2 s each on 4 vCPUs (AMD EPYC), summing to 5 s.", "HSE06+SOC single point with band energies, 3 runs (14 atoms, 24 k-points, light settings): from 60 s to 65 s (both of those: bands at 12 k-points) on 16 vCPUs (AMD EPYC), summing to 3.1 min.", "r²SCAN+SOC single point with band energies, 5 runs (14 atoms, 450 k-points): from 75 s (bands at 104 k-points) to 2.0 min (bands at 105 k-points) on 16 vCPUs (Intel Xeon), summing to 8.0 min.", "BoltzTraP2, band interpolation and Boltzmann transport, 4 runs (14 atoms, 7 bands): from 31 s to 70 s (both of those: 944 irreducible k-points) on 4 vCPUs (AMD EPYC), summing to 3.5 min.", "BoltzTraP2, band interpolation and search for valleys (14 atoms, 7 bands, 427 irreducible k-points): 18 s on 4 vCPUs (AMD EPYC).", "Together these used 5.0 vCPU-hours."]}}